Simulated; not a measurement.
{"formula": "MgMnInO4", "space_group": "P4_122", "property": "magnetic ground state among collinear orders", "method": {"name": "r²SCAN+U (U = 1.7 eV on Mn)", "program": "dft", "known_error": "On oxides and halides with a U in our tests, it told rightly whether a magnet has a net moment or is an antiferromagnet in 158 of 184, missed measured ordered moments by 0.3 μB on average, and gave an order to 10 of 11 that really have none. Its competing phases and elements may have used any of our builds. Put on one zero, their energies agreed within 0.13 meV per atom in nine of ten, but about one magnetic run in fifty ended in another state."}, "notes": ["The moments are spins alone, and a site's is that within a sphere whose radius is about 0.4 of its atom's shortest bond.", "A label such as O1 counts that element's sites, in the structure's order.", "In our tests on oxides, the gap in r²SCAN with a U missed measured ones by 0.5 eV on average, and was about as often too wide as too narrow."], "caution": "Some of these results are doubtful; see the notes after them.", "values": {"magnetic_order": "antiferromagnetic", "kind_of_order_is_decided_in_this_method": true, "net_moment_μB_per_formula_unit": 0.0, "site_moments_μB": {"Mn": [3.39, -3.39], "O1": [0.04, -0.04]}, "list_of_orders": [{"order": "the ground state's order (spins opposed in none of the Mn–Mn pairs at 3.07 Å, all at 5.32 Å and all at 5.50 Å)", "energy_meV_per_magnetic_atom": -2.2}, {"order": "spins opposed in half of the Mn–Mn pairs at 3.07 Å, half at 5.32 Å and none at 5.50 Å", "energy_meV_per_magnetic_atom": -1.0}, {"order": "parallel spins", "energy_meV_per_magnetic_atom": 0}, {"order": "spins opposed in all of the Mn–Mn pairs at 3.07 Å, none at 5.32 Å and all at 5.50 Å", "energy_meV_per_magnetic_atom": 0.6}]}, "structure": {"cell": {"a": 6.05, "c": 9.06}, "sites": [["Mg", "4c", 0.243, 0.243, 0.375], ["Mn", "4a", 0, 0.2422, 0], ["In", "4b", 0.5, 0.2405, 0], ["O", "8d", 0.0185, 0.2301, 0.7551], ["O", "8d", 0.2325, 0.4773, -0.0023]], "relaxed_in": "r²SCAN+U (U = 1.7 eV on Mn)", "starting_structure": "a calculated one from the Open Quantum Materials Database"}, "ground_state": {"method": "r²SCAN+U", "program": "dft", "energy_above_hull_meV_per_atom": 62}, "notes_on_the_results": {"notes": ["By their coarse meshes of k-points, the list's energies can be several meV off.", "Spins are parallel out to 3.07 Å, and opposed in all of the Mn–Mn pairs at 5.32 Å and in none at 5.40 Å. The spins form (110) layers 2.2 Å apart, two up and two down.", "This is the lowest state found from seven collinear starts. The list's distances and energies, per Mn, are from rougher runs with fewer k-points, on the structure relaxed from parallel spins. With the full k-points, and relaxed only where that promised a gain, this state lies 2.2 meV per Mn below parallel spins. Relaxing this order promised next to no gain, so its structure is the one to which the parallel start relaxed. The list leaves out further states, from +0.6 up.", "The electrons with a U may settle in several states, and this is the lowest that a search found in this cell."]}}